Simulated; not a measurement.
{"material": "ScAg₄ on GaN(0001)", "family": "contacts to nitride semiconductors", "design": {"semiconductor": "GaN", "face": "(0001)", "contact": "ScAg4"}, "name": "ScAg₄ on GaN(0001)", "semiconductor": "GaN", "semiconductor_face": "(0001)", "contact": "ScAg4", "contact_structure": "relaxed from COD 2105374", "contact_space_group": "I4/m", "spin": "none, so any magnetic order is left out", "terminating_element": null, "segregated_element": null, "method": "Periodic cells of alternating semiconductor and contact, each with two interfaces and its own orientation of the contact, which takes the strain. The learned potential PET-MAD chose each cell's endings and arrangement. Our DFT code then relaxed all but the semiconductor's middle in r²SCAN (PAW, 480 eV). A barrier joins r²SCAN's Fermi level to the bulk's HSE06 band edges through the electrostatic potential in that middle, with spin–orbit coupling in the valence edge. It is the named face's, and the interface energy is the mean of that face's and the opposite one's. The interface energy is against the bulk semiconductor and the strained contact, whose strain energy is the learned potential's, at the chemical potentials given, which are in the middle of any range that is left free, and against the pure element for any added atoms. That with no reservoir has each cell at the potentials that favour it least, of those that the two crystals allow. A relaxation has settled once its forces are under 0.12 eV/Å and the next step promises under 0.03 eV, or once they are under 0.35 eV/Å and two steps have gained under 0.03 eV.", "check_against_measurements": {"summary": "This method failed its comparison with measurements on such contacts. Against published electron barriers of 13 contacts on GaN and AlN, it was 1.16 eV off (root mean square), though studies of n-type and p-type layers differ by more than that among themselves. Within one study, the difference between two contacts was 1.00 eV off, which is worse than the 0.42 eV of predicting none. AlGaN₂, BN, most compounds and interface energies are unchecked. That comparison came before the search was made to favour stoichiometric faces, and a rerun of most of its cases was still worse than predicting none. The calculated gaps of GaN and AlN are 3.15 and 5.61 eV, against a measured 3.43 (Liu et al., MRS Proceedings) and 6.02 (Physical Review B 82, 075208, 2010). So these values are this method's, and aren't known to be a real contact's.", "properties": {}}, "notes": ["on this polar face the barrier is rough, as the potential's slope in the semiconductor's middle is followed in a straight line to the face", "every interface is clean and at 0 K; the search lets the outer 3 to 4 Å of each crystal mix, which for a reactive metal can take up most or all of the contact, as that may be only 11 Å thick", "the search is short and can miss the lowest arrangement, and the barriers have no image lowering or band bending", "the k-mesh is shifted to leave out the zone's centre, so states at a band's very edge aren't sampled; a negative barrier means that the Fermi level lies in the band, and its size is rough", "VASP supplied the band edges' small steps from the k-mesh to the true extrema, and the spin–orbit shift", "in choosing the cells, any more or less N than a stoichiometric face has was priced at whichever end of the semiconductor's range of chemical potentials favours it least", "the search could add or remove outer atoms, so the element that meets the contact needn't be the one that usually ends this face"], "caution": "Some of these results are doubtful; see the notes after them.", "electron_barrier_eV": 0.44, "hole_barrier_eV": 2.72, "hse06_band_gap_eV": 3.15, "interface_energy_J_per_m2": 1.41, "interface_energy_with_no_reservoir_J_per_m2": 1.7, "values_are": "means over the cells", "cells_without_a_result": 0, "barrier_standard_error_eV": 0.27, "barrier_standard_error_is": "from the 0.27 eV by which such a contact's cells usually scatter", "chemical_potentials_against_the_elements_eV": {"Ga": -0.65, "N": -0.65, "Sc": -0.49, "Ag": -0.12}, "cells": [{"contact_face": "(101)", "contact_strains_percent": [-3.4, -5.1], "area_angstrom2": 70.4, "formula": "Ag39Ga72N72Sc15", "electron_barrier_eV": 0.44, "hole_barrier_eV": 2.72, "interface_energy_J_per_m2": 1.41, "rough_electron_barrier_at_the_opposite_face_eV": -0.13, "depth_of_the_deepest_atom_whose_bonding_differs_from_the_bulks_angstrom": 5.2, "k_mesh": [4, 2, 1], "largest_force_eV_per_angstrom": 0.051, "relaxation_settled": true, "thickest_mixed_layer_angstrom": 3.1, "contact_atoms": 54, "contact_atoms_over_3.6_angstrom_from_the_semiconductors": 37, "structure_from_the_learned_potential": {"lattice_angstrom": [[-6.377, 0.0, 0.0], [3.188, -11.045, 0.0], [-2.139, -0.785, 38.083]], "species": ["Ag", "Ag", "Ag", "Ag", "Ag", "Ag", "Ag", "Ag", "Ag", "Ag", "Ag", "Ag", "Sc", "Sc", "Sc", "Sc", "Sc", "N", "N", "N", "N", "N", "N", "N", "N", "Ga", "Ga", "Ga", "Ga", "Ga", "Ga", "Ga", "Ga", "N", "N", "N", "N", "N", "N", "N", "N", "Ga", "Ga", "Ga", "Ga", "Ga", "Ga", "Ga", "Ga", "N", "N", "N", "N", "N", "N", "N", "N", "Ga", "Ga", "Ga", "Ga", "Ga", "Ga", "Ga", "Ga", "N", "N", "N", "N", "N", "N", "N", "N", "Ga", "Ga", "Ga", "Ga", "Ga", "Ga", "Ga", "Ga", "N", "N", "N", "N", "N", "N", "N", "N", "Ga", "Ga", "Ga", "Ga", "Ga", "Ga", "Ga", "Ga", "N", "N", "N", "N", "N", "N", "N", "N", "Ga", "Ga", "Ga", "Ga", "Ga", "Ga", "Ga", "Ga", "N", "N", "N", "N", "N", "N", "N", "N", "Ga", "Ga", "Ga", "Ga", "Ga", "Ga", "Ga", "Ga", "N", "N", "Ga", "Ga", "N", "Ga", "N", "Ga", "N", "N", "N", "Ga", "Ga", "Ga", "Ga", "N", "N", "N", "Ga", "N", "Sc", "Ga", "N", "Ga", "N", "Ga", "N", "Ga", "N", "Ga", "N", "Ga", "Sc", "Ga", "Ag", "Sc", "Sc", "Ag", "Ag", "Ag", "Ag", "Ag", "Ag", "Ag", "Ag", "Ag", "Ag", "Ag", "Ag", "Ag", "Ag", "Sc", "Sc", "Sc", "Ag", "Ag", "Ag", "Ag", "Ag", "Ag", "Ag", "Ag", "Ag", "Ag", "Ag", "Ag", "Sc", "Sc", "Sc"], "cartesian_positions_angstrom": [[-3.294, -7.118, -15.994], [-0.208, -10.776, -15.89], [-0.226, -3.544, -15.586], [-3.933, -4.395, -15.257], [-0.933, -0.832, -14.902], [-0.95, -8.188, -14.872], [1.63, -9.146, -14.42], [-4.685, -1.804, -14.398], [-1.562, -5.584, -14.161], [1.163, -6.445, -14.181], [-2.237, -2.912, -13.604], [-2.334, -10.217, -13.603], [-2.975, -0.076, -12.862], [-3.2, -7.579, -12.495], [-4.595, -4.537, -12.27], [-0.018, -1.727, -12.086], [-0.035, -7.398, -12.054], [-4.846, -2.819, -10.826], [-1.631, -8.197, -10.821], [-3.271, -5.484, -10.813], [1.598, -8.238, -10.804], [0.052, -5.583, -10.779], [-3.157, -0.012, -10.733], [0.026, -0.101, -10.74], [-1.504, -2.708, -10.759], [-3.186, -9.289, -10.122], [-3.106, -3.599, -10.102], [-4.714, -0.934, -10.026], [-1.664, -6.334, -10.047], [0.001, -9.256, -10.037], [-0.03, -3.758, -10.004], [-1.604, -0.906, -9.964], [1.625, -6.439, -9.931], [-3.186, -9.215, -8.178], [-3.176, -3.666, -8.164], [-0.005, -9.199, -8.13], [-1.607, -6.417, -8.134], [-4.764, -0.933, -8.112], [0.002, -3.699, -8.097], [-1.593, -0.913, -8.065], [1.602, -6.444, -8.051], [-1.609, -8.273, -7.48], [-3.171, -11.041, -7.45], [-4.772, -2.771, -7.452], [1.608, -8.303, -7.45], [-1.59, -2.762, -7.435], [-3.183, -5.493, -7.434], [-0.001, -11.04, -7.425], [-0.008, -5.529, -7.42], [-1.598, -8.281, -5.544], [-3.186, -5.514, -5.514], [-4.779, -2.764, -5.524], [1.598, -8.292, -5.525], [-0.003, -5.527, -5.504], [-1.593, -2.762, -5.512], [-0.001, -11.04, -5.509], [0.008, 0.003, -5.523], [-3.183, -9.204, -4.856], [1.598, -6.447, -4.858], [0.003, -3.682, -4.854], [-0.003, -9.197, -4.858], [-1.597, -6.446, -4.854], [-3.186, -3.677, -4.849], [-4.781, -0.922, -4.855], [-1.589, -0.916, -4.857], [-3.188, -9.204, -2.917], [1.594, -6.443, -2.917], [0.0, -3.682, -2.917], [0.0, -9.204, -2.917], [-1.594, -6.443, -2.917], [-3.188, -3.682, -2.917], [-4.783, -0.92, -2.917], [-1.594, -0.92, -2.917], [-1.594, -8.284, -2.277], [-3.188, -5.522, -2.277], [-4.783, -2.761, -2.277], [1.594, -8.284, -2.277], [0.0, -5.522, -2.277], [-1.594, -2.761, -2.277], [0.0, -11.045, -2.277], [0.0, 0.0, -2.277], [-1.594, -8.284, -0.32], [-3.188, -5.522, -0.32], [-4.783, -2.761, -0.32], [1.594, -8.284, -0.32], [0.0, -5.522, -0.32], [-1.594, -2.761, -0.32], [0.0, -11.045, -0.32], [0.0, 0.0, -0.32], [-3.188, -9.204, 0.32], [1.594, -6.443, 0.32], [0.0, -3.682, 0.32], [0.0, -9.204, 0.32], [-1.594, -6.443, 0.32], [-3.188, -3.682, 0.32], [-4.783, -0.92, 0.32], [-1.594, -0.92, 0.32], [-3.188, -9.204, 2.277], [1.594, -6.443, 2.277], [0.0, -3.682, 2.277], [0.0, -9.204, 2.277], [-1.594, -6.443, 2.277], [-3.188, -3.682, 2.277], [-4.783, -0.92, 2.277], [-1.594, -0.92, 2.277], [-1.594, -8.284, 2.917], [-3.188, -5.522, 2.917], [-4.783, -2.761, 2.917], [1.594, -8.284, 2.917], [0.0, -5.522, 2.917], [-1.594, -2.761, 2.917], [0.0, -11.045, 2.917], [0.0, 0.0, 2.917], [-1.583, -8.287, 4.905], [-3.202, -5.55, 4.919], [-4.728, -2.724, 4.823], [1.609, -8.267, 4.889], [-0.04, -5.508, 4.913], [-1.589, -2.778, 4.899], [-0.019, -11.086, 4.842], [-0.021, 0.018, 4.923], [-3.172, -9.173, 5.558], [1.546, -6.419, 5.533], [0.049, -3.646, 5.525], [0.013, -9.232, 5.561], [-1.608, -6.469, 5.608], [-3.193, -3.714, 5.475], [-4.815, -0.908, 5.464], [-1.613, -0.931, 5.473], [-1.774, -0.887, 7.484], [1.428, -6.43, 7.557], [-1.861, -2.721, 7.956], [1.331, -8.345, 7.826], [-1.71, -6.51, 7.631], [-0.122, -10.676, 7.606], [-3.295, -9.172, 7.59], [-5.208, -2.901, 7.622], [-4.914, -0.869, 7.725], [-3.397, -3.712, 7.5], [-0.365, -3.645, 8.61], [-3.322, -5.546, 8.244], [-0.166, -5.625, 8.399], [2.916, -10.986, 8.247], [-1.818, -8.267, 8.546], [-0.057, -9.19, 8.862], [-3.253, -5.547, 10.188], [-0.062, -5.687, 10.377], [-0.078, -3.702, 10.517], [2.885, -11.046, 10.231], [-4.772, -0.923, 10.127], [-3.295, -3.813, 11.147], [-1.898, -8.295, 10.563], [-0.102, -9.158, 10.762], [-4.797, -2.812, 10.669], [-1.726, -6.436, 11.105], [-1.58, -2.858, 11.41], [1.57, -6.352, 11.154], [-0.191, -11.015, 11.388], [-3.302, -9.382, 11.37], [1.424, -8.276, 11.518], [-1.588, -0.872, 11.48], [-1.488, -3.507, 13.397], [-3.608, -5.42, 13.203], [-4.416, -2.812, 13.49], [-0.904, -10.976, 13.302], [1.486, -7.896, 13.567], [-1.19, -6.503, 13.62], [2.597, -10.793, 13.627], [-2.248, -8.795, 14.807], [-2.352, -1.342, 14.961], [0.779, -4.984, 14.879], [0.239, -2.234, 15.543], [0.308, -9.691, 15.58], [-3.031, -6.061, 15.674], [-3.635, -3.37, 16.285], [-0.408, -7.072, 16.274], [2.794, -10.711, 16.413], [-1.089, -4.345, 16.946], [2.104, -8.072, 17.058], [-4.251, -0.677, 17.032], [-1.709, -1.74, 17.845], [-4.937, -5.397, 17.808], [-1.701, -9.087, 17.803], [-5.504, -2.73, 18.49], [-2.324, -6.401, 18.455], [0.853, -10.11, 18.531], [-6.195, -0.139, 19.335], [-2.977, -3.792, 19.284], [0.189, -7.465, 19.261], [-0.439, -4.759, 19.956], [-3.647, -8.504, 19.952], [-3.615, -1.095, 19.961], [-1.155, -2.223, 20.868], [-4.278, -5.804, 20.693], [-1.115, -9.515, 20.764], [1.445, -10.597, 21.544], [-4.809, -3.136, 21.463], [-1.788, -6.858, 21.324]]}, "structure_relaxed_in_r2scan": {"lattice_angstrom": [[-6.377, 0.0, 0.0], [3.188, -11.045, 0.0], [-2.181, -0.811, 38.122]], "species": ["Ag", "Ag", "Ag", "Ag", "Ag", "Ag", "Ag", "Ag", "Ag", "Ag", "Ag", "Ag", "Sc", "Sc", "Sc", "Sc", "Sc", "N", "N", "N", "N", "N", "N", "N", "N", "Ga", "Ga", "Ga", "Ga", "Ga", "Ga", "Ga", "Ga", "N", "N", "N", "N", "N", "N", "N", "N", "Ga", "Ga", "Ga", "Ga", "Ga", "Ga", "Ga", "Ga", "N", "N", "N", "N", "N", "N", "N", "N", "Ga", "Ga", "Ga", "Ga", "Ga", "Ga", "Ga", "Ga", "N", "N", "N", "N", "N", "N", "N", "N", "Ga", "Ga", "Ga", "Ga", "Ga", "Ga", "Ga", "Ga", "N", "N", "N", "N", "N", "N", "N", "N", "Ga", "Ga", "Ga", "Ga", "Ga", "Ga", "Ga", "Ga", "N", "N", "N", "N", "N", "N", "N", "N", "Ga", "Ga", "Ga", "Ga", "Ga", "Ga", "Ga", "Ga", "N", "N", "N", "N", "N", "N", "N", "N", "Ga", "Ga", "Ga", "Ga", "Ga", "Ga", "Ga", "Ga", "N", "N", "Ga", "Ga", "N", "Ga", "N", "Ga", "N", "N", "N", "Ga", "Ga", "Ga", "Ga", "N", "N", "N", "Ga", "N", "Sc", "Ga", "N", "Ga", "N", "Ga", "N", "Ga", "N", "Ga", "N", "Ga", "Sc", "Ga", "Ag", "Sc", "Sc", "Ag", "Ag", "Ag", "Ag", "Ag", "Ag", "Ag", "Ag", "Ag", "Ag", "Ag", "Ag", "Ag", "Ag", "Sc", "Sc", "Sc", "Ag", "Ag", "Ag", "Ag", "Ag", "Ag", "Ag", "Ag", "Ag", "Ag", "Ag", "Ag", "Sc", "Sc", "Sc"], "cartesian_positions_angstrom": [[-3.295, -7.116, -16.043], [-0.21, -10.793, -15.92], [-0.228, -3.559, -15.634], [-3.939, -4.389, -15.342], [-0.94, -0.827, -14.962], [-0.948, -8.181, -14.927], [1.604, -9.17, -14.443], [-4.701, -1.853, -14.402], [-1.616, -5.605, -14.185], [1.179, -6.435, -14.191], [-2.222, -2.909, -13.66], [-2.312, -10.26, -13.672], [-2.972, -0.102, -12.9], [-3.196, -7.643, -12.614], [-4.457, -4.531, -12.368], [-0.023, -1.687, -12.128], [-0.031, -7.374, -12.104], [-4.849, -2.812, -10.794], [-1.634, -8.199, -10.792], [-3.256, -5.461, -10.762], [1.588, -8.242, -10.768], [0.032, -5.589, -10.731], [-3.162, -0.014, -10.736], [0.015, -0.095, -10.689], [-1.509, -2.706, -10.701], [-3.196, -9.27, -10.14], [-3.118, -3.594, -10.095], [-4.721, -0.938, -10.043], [-1.665, -6.344, -10.058], [-0.012, -9.248, -10.068], [-0.023, -3.758, -10.025], [-1.612, -0.906, -9.967], [1.623, -6.431, -9.972], [-3.19, -9.214, -8.156], [-3.18, -3.666, -8.127], [-0.01, -9.202, -8.123], [-1.611, -6.423, -8.107], [-4.765, -0.932, -8.096], [0.003, -3.699, -8.074], [-1.598, -0.912, -8.041], [1.599, -6.445, -8.047], [-1.612, -8.276, -7.495], [-3.173, -11.041, -7.469], [-4.777, -2.771, -7.462], [1.601, -8.301, -7.473], [-1.589, -2.765, -7.448], [-3.19, -5.499, -7.448], [-0.006, -11.037, -7.436], [-0.008, -5.532, -7.44], [-1.598, -8.28, -5.532], [-3.189, -5.514, -5.502], [-4.781, -2.762, -5.509], [1.595, -8.291, -5.518], [-0.004, -5.527, -5.496], [-1.593, -2.761, -5.5], [-0.003, -11.038, -5.496], [0.007, 0.003, -5.514], [-3.186, -9.204, -4.87], [1.595, -6.447, -4.87], [0.002, -3.682, -4.865], [-0.005, -9.196, -4.869], [-1.598, -6.445, -4.867], [-3.188, -3.677, -4.861], [-4.783, -0.921, -4.865], [-1.59, -0.916, -4.87], [-3.188, -9.204, -2.917], [1.594, -6.443, -2.917], [0.0, -3.682, -2.917], [0.0, -9.204, -2.917], [-1.594, -6.443, -2.917], [-3.188, -3.682, -2.917], [-4.783, -0.92, -2.917], [-1.594, -0.92, -2.917], [-1.594, -8.284, -2.277], [-3.188, -5.522, -2.277], [-4.783, -2.761, -2.277], [1.594, -8.284, -2.277], [0.0, -5.522, -2.277], [-1.594, -2.761, -2.277], [0.0, -11.045, -2.277], [0.0, 0.0, -2.277], [-1.594, -8.284, -0.32], [-3.188, -5.522, -0.32], [-4.783, -2.761, -0.32], [1.594, -8.284, -0.32], [0.0, -5.522, -0.32], [-1.594, -2.761, -0.32], [0.0, -11.045, -0.32], [0.0, 0.0, -0.32], [-3.188, -9.204, 0.32], [1.594, -6.443, 0.32], [0.0, -3.682, 0.32], [0.0, -9.204, 0.32], [-1.594, -6.443, 0.32], [-3.188, -3.682, 0.32], [-4.783, -0.92, 0.32], [-1.594, -0.92, 0.32], [-3.188, -9.204, 2.277], [1.594, -6.443, 2.277], [0.0, -3.682, 2.277], [0.0, -9.204, 2.277], [-1.594, -6.443, 2.277], [-3.188, -3.682, 2.277], [-4.783, -0.92, 2.277], [-1.594, -0.92, 2.277], [-1.594, -8.284, 2.917], [-3.188, -5.522, 2.917], [-4.783, -2.761, 2.917], [1.594, -8.284, 2.917], [0.0, -5.522, 2.917], [-1.594, -2.761, 2.917], [0.0, -11.045, 2.917], [0.0, 0.0, 2.917], [-1.592, -8.279, 4.89], [-3.196, -5.542, 4.904], [-4.707, -2.714, 4.792], [1.598, -8.267, 4.891], [-0.03, -5.505, 4.89], [-1.58, -2.773, 4.879], [-0.018, -11.096, 4.816], [-0.016, 0.023, 4.91], [-3.177, -9.17, 5.568], [1.55, -6.407, 5.542], [0.077, -3.63, 5.557], [-0.004, -9.248, 5.548], [-1.597, -6.455, 5.608], [-3.191, -3.698, 5.484], [-4.814, -0.916, 5.504], [-1.611, -0.933, 5.475], [-1.773, -0.862, 7.47], [1.453, -6.396, 7.551], [-1.867, -2.694, 7.99], [1.423, -8.267, 7.929], [-1.683, -6.488, 7.61], [-0.114, -10.649, 7.604], [-3.272, -9.148, 7.585], [-5.222, -2.896, 7.655], [-4.906, -0.835, 7.689], [-3.384, -3.69, 7.482], [-0.383, -3.601, 8.65], [-3.285, -5.511, 8.258], [-0.155, -5.577, 8.415], [2.921, -10.97, 8.264], [-1.779, -8.233, 8.564], [0.007, -9.15, 8.83], [-3.201, -5.542, 10.175], [-0.021, -5.693, 10.357], [-0.067, -3.707, 10.553], [2.895, -11.049, 10.216], [-4.769, -0.923, 10.11], [-3.302, -3.822, 11.182], [-1.876, -8.3, 10.542], [-0.076, -9.144, 10.759], [-4.765, -2.822, 10.565], [-1.679, -6.435, 11.129], [-1.58, -2.859, 11.422], [1.615, -6.33, 11.157], [-0.189, -11.012, 11.328], [-3.268, -9.391, 11.397], [1.456, -8.261, 11.505], [-1.581, -0.87, 11.514], [-1.511, -3.45, 13.418], [-3.669, -5.348, 13.24], [-4.447, -2.716, 13.539], [-0.844, -10.923, 13.248], [1.451, -7.837, 13.573], [-1.219, -6.492, 13.616], [2.591, -10.773, 13.611], [-2.28, -8.795, 14.824], [-2.378, -1.315, 14.986], [0.702, -4.933, 14.87], [0.194, -2.231, 15.601], [0.293, -9.673, 15.578], [-3.091, -6.076, 15.658], [-3.653, -3.384, 16.275], [-0.437, -7.069, 16.27], [2.748, -10.718, 16.431], [-1.142, -4.36, 16.955], [2.07, -8.085, 17.079], [-4.281, -0.68, 17.055], [-1.743, -1.751, 17.901], [-4.978, -5.421, 17.806], [-1.734, -9.098, 17.818], [-5.522, -2.738, 18.491], [-2.358, -6.417, 18.455], [0.826, -10.112, 18.564], [-6.223, -0.162, 19.338], [-3.011, -3.819, 19.283], [0.158, -7.486, 19.259], [-0.447, -4.777, 19.958], [-3.652, -8.531, 19.99], [-3.632, -1.122, 19.995], [-1.173, -2.263, 20.892], [-4.287, -5.847, 20.693], [-1.138, -9.558, 20.78], [1.419, -10.626, 21.543], [-4.834, -3.17, 21.451], [-1.793, -6.881, 21.326]]}}], "notes_on_the_results": {"notes": ["in cell 1 one or more of the contact's atoms have at least four N neighbours, as in their nitride, which the mixed layer's thickness can miss; the barrier is that of this reacted interface", "in its cell the two crystals have mixed, so the interface isn't abrupt: the barrier there is that of the mixed layer found, and not of the contact's own crystal and face, and the interface energy includes the heat of that reaction, as far as this thin cell and short search let it go", "the search could add or remove atoms at the chemical potentials given, as if from a reservoir, and the interface energy includes what that gained; had the two crystals been their only source, with pure elements left over, the same cells would give 1.70 J/m², or less if those elements reacted in turn"]}, "run_times": ["structure search with the learned potential PET-MAD (198 atoms): 740 s on 16 vCPUs (Intel Xeon).", "r²SCAN relaxation in our DFT code (198 atoms): 717 s on 16 vCPUs (AMD EPYC).", "r²SCAN single point in our DFT code (198 atoms): 637 s on 16 vCPUs (AMD EPYC)."]}